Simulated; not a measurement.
{"formula": "Li4NiGeO6", "space_group": "C2", "property": "spin–orbit splittings at the band edges", "method": {"name": "r²SCAN with spin–orbit coupling", "program": "dft", "known_error": "In our tests on 11 semiconductors with no atom heavier than tellurium, r²SCAN's split-off energies were typically 5% under the measured ones (in Carrier and Wei, arXiv:cond-mat/0403409), while its gaps are usually too narrow, and its spin splittings have had only one test against measurement (Sakano et al., arXiv:1205.3005)."}, "notes": ["The bands, and so the gap, were made self-consistent with spin–orbit coupling, with no atom moved.", "Coordinates of k are in the reciprocal axes of the conventional cell.", "The remaining notes are on the crystal's structure and ground state.", "In a compound of low-spin Fe, Co or Ni without moments, the gap in r²SCAN+U can be too wide as well as too narrow."], "values": {"r²SCAN_gap_without_the_coupling_eV": 1.87, "r²SCAN_gap_with_the_coupling_eV": 1.86, "valence_top_at": "near k = (0.25, 1, −0.19)", "conduction_bottom_at": "zone-boundary point k = (0, 1, 0.5)", "valence_spin_splitting_meV": 28, "conduction_spin_splitting_meV": 0, "conduction_spin_splitting_coefficient_α_eV_Å": "under 0.05"}, "structure": {"cell": {"a": 4.889, "b": 8.469, "c": 4.992, "beta": 109.14}, "sites": [["Li", "2a", 0, 0, 0], ["Li", "2a", 0, 0.3229, 0], ["Li", "2a", 0, 0.644, 0], ["Li", "2b", 0, 0.1589, 0.5], ["Ni", "2b", 0, 0.4916, 0.5], ["Ge", "2b", 0, 0.8253, 0.5], ["O", "4c", 0.2152, 0.6577, 0.7251], ["O", "4c", 0.2444, 0.4794, 0.2782], ["O", "4c", 0.2479, 0.8394, 0.2779]], "relaxed_in": "r²SCAN+U (U = 2.4 eV on Ni)", "starting_structure": "a calculated one from the Open Quantum Materials Database"}, "ground_state": {"method": "r²SCAN+U", "program": "dft", "energy_above_hull_meV_per_atom": 0, "magnetic_order": "none"}, "notes_on_the_results": {"notes": ["Without the coupling, neither edge is a threefold level that lies clear of the other bands, so no split-off energy is given.", "Spins at the valence edge: the band's two branches lie 28 meV apart, with their spins roughly along [0 0 1]. The edge is a valley away from the k-points at which time reversal makes them meet, so it has no linear coefficient. Of such points the band comes nearest to the edge at the zone-boundary point k = (0, 1, 0), 17 meV lower, near which its branches part by 2αk, with α of 0.06 eV Å roughly along [1 0 0], under 0.05 roughly along [1 0 3], and next to nothing at right angles to both.", "Spins at the conduction edge: the band's two branches lie within 1 meV of each other. Near the zone-boundary point k = (0, 1, 0.5) they have no splitting that is linear in k, or one with a coefficient under 0.05 eV Å. The fit gives about 0.017, which is too small to be resolved here."]}, "run_times": {"this_property": ["r²SCAN single point, 2 runs (12 atoms): 11 s (100 k-points) and 18 s (448 k-points) on 4 vCPUs (Intel Xeon).", "r²SCAN single point with band energies (12 atoms, 100 k-points, bands at 194 k-points): 11 s on 16 vCPUs (Intel Xeon).", "r²SCAN single point with band energies, 2 runs (12 atoms, 100 k-points): 9 s (bands at 15 k-points) and 15 s (bands at 63 k-points) on 4 vCPUs (Intel Xeon).", "r²SCAN+SOC single point with band energies (12 atoms, 100 k-points, with a search for the band edges over many further k-points): 17 s on 16 vCPUs (Intel Xeon).", "Together these used 11 vCPU-minutes."]}}